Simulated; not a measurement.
{"formula": "IrZn4", "space_group": "C2/c", "property": "relaxed structure and formation energy", "method": {"name": "r²SCAN", "program": "dft", "known_error": "On alloys and other crystals with few anions or none in our tests, it missed measured formation enthalpies by 0.05 eV per atom and volumes by 1.5% on average. Its competing phases and elements may have used any of our builds. Put on one zero, their energies agreed within 0.13 meV per atom in nine of ten, but about one magnetic run in fifty ended in another state."}, "notes": ["A learned potential took the relaxation's first steps, and DFT finished it. No distortion of lower symmetry was looked for, except any that an order of spins or orbitals brings, so the crystal may be unstable against one.", "The values with spin–orbit coupling rest on a further run, with no atom moved. All the others leave it out.", "The hull is built from a list of measured and predicted phases of these elements, in the same method. Most of those were relaxed by a learned potential and then loosely by DFT, which in a few left the potential's cell as it was.", "In our tests the cohesive energies of 22 transition metals missed by 0.4 eV per atom on average, and a compound carries its elements' errors in proportion.", "The states at the Fermi level are averaged over about 0.1 eV.", "A label such as Zn1 counts that element's sites, in the structure's order.", "The formation energy is relative to fcc Ir and hcp Zn."], "structure": {"cell": {"a": 9.136, "b": 4.717, "c": 6.839, "beta": 110.96}, "sites": [["Ir", "4e", 0, 0.1678, 0.25], ["Zn", "8f", 0.0883, 0.3291, 0.945], ["Zn", "8f", 0.2064, 0.1431, 0.6481]], "relaxed_in": "r²SCAN", "before_relaxation": {"source": "a guess, made by putting other elements into another crystal's structure, and relaxing or resizing it with learned potentials", "space_group": "C2/c", "cell": {"a": 9.095, "b": 4.726, "c": 6.877, "beta": 111.28}, "sites": [["Ir", "4e", 0, 0.1702, 0.25], ["Zn", "8f", 0.0886, 0.3281, 0.9452], ["Zn", "8f", 0.2064, 0.1441, 0.6493]]}}, "values": {"formation_energy_eV_per_atom": -0.25, "energy_above_hull_meV_per_atom": 0, "cohesive_energy_eV_per_atom": 2.85, "band_gap_eV": 0.0, "states_at_fermi_level_per_eV_per_atom": 0.33, "unenhanced_sommerfeld_coefficient_mJ_per_K2_per_mol_of_atoms": 0.79, "density_g_per_cm3": 10.95, "volume_Å3_per_atom": 13.76, "magnetic_order": "none", "formation_energy_with_spin_orbit_eV_per_atom": -0.242, "band_gap_with_spin_orbit_eV": 0.0, "states_at_fermi_level_with_spin_orbit_per_eV_per_atom": 0.33, "dimensions_of_bonding": 3, "is_polar": false, "nearest_neighbours_Å": {"Zn–Zn": 2.58, "Ir–Zn": 2.6}, "neighbours": {"Ir": "12 Zn (2 at 2.60, 6 at 2.67 and 4 at 2.70 Å) [anticuboctahedron]", "Zn1": "9 Zn at 2.58 to 2.87 Å and 3 Ir (1 at 2.60, 1 at 2.67 and 1 at 2.70 Å) [anticuboctahedron]", "Zn2": "9 Zn at 2.63 to 2.87 Å and 3 Ir (2 at 2.67 and 1 at 2.70 Å) [anticuboctahedron]"}, "shortest_distances_of_other_pairs_Å": {"Ir–Ir": 3.77}, "lowest_mixture_of_other_formulas": [{"formula": "Ir3Zn10", "space_group": "Cm", "share_of_atoms": 0.6, "formation_energy_eV_per_atom": -0.266, "structure_is_by_analogy": true}, {"formula": "Ir2Zn11", "space_group": "I-43m", "share_of_atoms": 0.4, "formation_energy_eV_per_atom": -0.225, "structure_is_from": "the Materials Project"}], "energy_above_that_mixture_meV_per_atom": 0}, "notes_on_the_results": {"notes": ["Learned potentials relaxed some other structures of this formula and put them higher, and DFT didn't calculate them, so one may still be lower. The nearest is in space group I4/m, and is estimated to lie about 40 meV per atom higher.", "The relaxed crystal is itself among the listed phases, one built by analogy with a form of LiZn₄.", "No lower state came from starting with parallel or opposed spins."]}, "run_times": {"relaxation_and_ground_state": ["The learned potential PET-MAD, first guess at the structure, which DFT may not use (10 atoms): 16 s on 4 vCPUs (AMD EPYC).", "r²SCAN single point, 2 runs (10 atoms): 10 s (240 k-points, light settings) and 11 s (72 k-points, spin-polarised) on 4 vCPUs (AMD EPYC).", "r²SCAN single point, 9 runs: from 6 s (10 atoms, 240 k-points, spin-polarised, light settings) to 17 s (20 atoms, 120 k-points, spin-polarised, light settings) on 16 vCPUs (AMD EPYC), summing to 1.7 min.", "r²SCAN relaxation, 2 runs (10 atoms): 11 s (288 k-points, 6 steps) and 22 s (720 k-points, 5 steps) on 16 vCPUs (AMD EPYC).", "r²SCAN single point with band energies (10 atoms, 405 k-points, bands at 418 k-points): 14 s on 16 vCPUs (AMD EPYC).", "r²SCAN single point with density of states (10 atoms, 144 k-points, 1,152-point k-mesh for the density of states): 10 s on 16 vCPUs (AMD EPYC).", "r²SCAN+SOC single point with density of states (10 atoms, 144 k-points, 1,152-point k-mesh for the density of states): 40 s on 16 vCPUs (AMD EPYC).", "Together these used 56 vCPU-minutes."]}}